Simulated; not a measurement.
{"formula": "TlCaSBr", "space_group": "R3m", "property": "band gap", "method": {"name": "HSE06, without phonons or spin–orbit coupling, but for the values that name the coupling", "program": "dft", "known_error": "In our tests on 150 semiconductors to which it gave 1 to 4 eV, HSE06 missed the measured gap by 0.3 eV on average, and was up to about 1 eV too narrow in ionic ones."}, "notes": ["The change that spin–orbit coupling makes to the gap is from HSE06 made self-consistent with it.", "In our tests on five halides of Tl or Pb, HSE06's gap with the coupling was 0.4 to 1.0 eV narrower than the measured one.", "Coordinates of k are in the reciprocal axes of the conventional cell."], "values": {"band_gap_eV": 3.07, "gap_type": "indirect", "valence_top_at": "zone-boundary point k = (0, 0, 1.5)", "conduction_bottom_at": "zone-boundary point k = (0.5, 0, 0.5)", "least_direct_gap_eV": 3.59, "least_direct_gap_at": "zone-boundary point k = (0, 0, 1.5)", "band_gap_with_spin_orbit_eV": 2.94, "least_direct_gap_with_spin_orbit_eV": 3.46}, "structure": {"cell": {"a": 4.102, "c": 23.835}, "sites": [["Tl", "3a", 0, 0, 0], ["Ca", "3a", 0, 0, 0.1937], ["S", "3a", 0, 0, 0.5881], ["Br", "3a", 0, 0, 0.7866]], "relaxed_in": "r²SCAN+rVV10", "starting_structure": "a calculated one from the Alexandria database"}, "ground_state": {"method": "r²SCAN+rVV10", "program": "dft", "energy_above_hull_meV_per_atom": 61, "band_gap_eV": 2.65, "band_gap_with_spin_orbit_eV": 2.47, "magnetic_order": "none"}, "run_times": {"this_property": ["HSE06 single point with band energies, 2 runs (4 atoms): 5 s (32 k-points, bands at 1 k-point) and 18 s (100 k-points, bands at 3 k-points) on 16 vCPUs (Intel Xeon).", "HSE06+SOC single point with band energies (4 atoms, 32 k-points, bands at 1 k-point): 33 s on 16 vCPUs (Intel Xeon).", "Together these used 15 vCPU-minutes."]}}